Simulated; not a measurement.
{"material": "amorphous Hf₇₁Al₂₉ oxide", "nominal_atomic_percent": {"Al": 10.16, "Hf": 24.87, "O": 64.97}, "how_its_cells_were_made": "The learned potential PET-MAD-S 1.6 cooled 6 melts of about 99 atoms (starting temperature 4200 to 4500 K) at 92 to 98 K/ps, with its pressure corrected to DFT's, to 45% of their starting temperature, and then to 300 K in a few ps. VASP, in r²SCAN+rVV10 without spin, then relaxed each glass's atoms and volume at 0 K. Springs kept the hot anions from pairing. So fast a quench leaves more disorder than a real glass has, and the composition may really crystallise or unmix.", "cell": "Number 6 of 6. One cell's values scatter about the glass's.", "atoms_in_the_cell": {"Al": 10, "Hf": 24, "O": 63}, "structure": {"method": "A learned potential's quench, last relaxed in r²SCAN+rVV10 by our DFT code.", "cubic_cell_side_angstrom": 10.437, "positions_angstrom": {"Al": [[2.52, 2.31, 8.21], [5.59, 10.09, 6.42], [3.45, 6.23, 0.81], [8.18, 7.62, 4.18], [5.56, 8.3, 2.07], [0.63, 7.08, 1.89], [5.38, 4.82, 1.4], [7.19, 0.33, 3.5], [0.33, 4.19, 2.42], [8.71, 1.52, 1.3]], "Hf": [[9.93, 0.22, 4.5], [9.86, 6.94, 9.33], [0.52, 6.92, 5.02], [5.66, 6.61, 5.83], [1.43, 1.29, 2.46], [7.28, 3.36, 3.77], [7.91, 1.73, 6.76], [5.12, 1.34, 1.73], [8.41, 8.52, 1.46], [2.66, 9.69, 7.12], [5.81, 9.86, 9.45], [5.61, 6.64, 9.18], [0.91, 3.69, 5.66], [2.85, 9.14, 0.27], [10.05, 2.98, 8.9], [5.82, 3.03, 9.39], [8.29, 8.82, 7.16], [8.37, 4.85, 0.92], [3.29, 5.35, 4.16], [0.05, 10.4, 9.7], [2.68, 5.66, 7.9], [4.07, 1.77, 4.9], [8.3, 4.98, 6.99], [2.97, 8.86, 3.96]], "O": [[3.69, 5.12, 2.17], [0.64, 1.96, 4.62], [8.23, 6.79, 0.32], [1.1, 4.8, 3.86], [9.24, 0.13, 6.38], [1.2, 9.9, 3.71], [6.83, 4.73, 2.33], [4.27, 6.86, 7.44], [7.52, 3.62, 5.67], [4.51, 9.89, 7.82], [8.03, 1.42, 4.61], [7.58, 6.29, 5.24], [5.77, 1.37, 5.97], [7.22, 1.63, 2.22], [6.99, 7.62, 2.87], [6.53, 8.69, 5.81], [4.15, 7.28, 4.53], [6.77, 8.19, 8.65], [9.25, 1.21, 8.7], [3.38, 1.07, 3.06], [10.03, 5.31, 5.86], [0.01, 5.49, 1.23], [4.18, 0.22, 0.31], [6.99, 0.05, 7.69], [1.23, 1.81, 9.32], [9.65, 7.2, 3.11], [9.69, 3.04, 6.9], [5.21, 6.65, 1.03], [7.43, 3.14, 8.17], [10.29, 8.21, 0.66], [1.78, 8.43, 5.82], [3.97, 10.03, 5.35], [2.45, 1.2, 6.82], [6.56, 9.06, 0.77], [1.78, 7.18, 3.38], [9.31, 4.92, 9.09], [3.8, 8.66, 2.13], [8.97, 2.95, 0.31], [9.41, 8.25, 5.41], [1.36, 3.04, 1.68], [3.75, 5.47, 9.67], [2.14, 5.76, 5.9], [9.85, 1.19, 2.59], [8.81, 6.9, 7.62], [2.96, 3.4, 5.08], [8.46, 9.55, 3.39], [5.69, 10.1, 3.02], [4.94, 3.15, 0.9], [9.63, 8.91, 8.68], [1.64, 3.81, 7.72], [1.4, 0.04, 0.91], [6.34, 1.29, 10.17], [9.05, 3.88, 2.77], [2.09, 7.25, 0.8], [5.09, 4.97, 4.9], [8.88, 10.37, 0.57], [4.36, 8.25, 9.74], [6.41, 5.63, 7.56], [1.24, 6.69, 8.57], [4.15, 2.8, 8.42], [6.47, 4.83, 10.22], [5.4, 2.52, 3.59], [1.83, 9.53, 8.92]]}}, "density": {"method": "The volume that VASP's r²SCAN+rVV10 gave after the learned potential's quench.", "known_error": "It was 4% from the measured density (root mean square) in 45 oxide glasses and dense films.", "g_per_cm3": 8.12}, "thermal_conductivity": {"method": "Calculated by the harmonic theory of Allen and Feldman, in r²SCAN+rVV10 without spin, by our plane-wave PAW DFT code. That relaxed the cell's atoms again at its volume, to 0.003 eV/Å, and found its force constants by perturbation theory, at 500 eV and Γ. They were interpolated to 4×4×4 wavevectors, with the long-ranged forces of the Born charges. A mode's diffusivity sums its couplings to the others by the heat flux, and we gave that sum's delta function a Gaussian's standard deviation of 1.3 meV, which is four spacings of the lower half of the modes. The modes have Bose–Einstein statistics, and the structure is frozen at every temperature. Anharmonicity, the long free paths of sound waves, any electrons' heat and a film's interfaces are left out.", "known_error": "It usually reads low, and it failed its check on films. For about 55 bulk oxide glasses at room temperature, it gave a median 0.8 of the measured value, and 0.65 to 1.1 for eight in ten. About a quarter of those were measured as diffusivities, which we multiplied by our own heat capacities. For 19 oxide and nitride films the median was 0.8 too, but that range was 0.5 to 1.6, and it predicted the changes between one laboratory's films no better than assuming none. In–Zn and In–Ga–Zn oxides read 0.45 to 0.75, and no oxide of Hf or Zr could be checked. Other temperatures are nearly unchecked, and the cold values can be much lower still, as Si₃N₄'s was at 100 K.", "at_300_k_w_per_m_k": 0.837, "along_x_y_and_z_at_300_k_w_per_m_k": [0.856, 0.873, 0.783], "by_temperature_w_per_m_k": {"100 K": 0.384, "150 K": 0.545, "200 K": 0.672, "250 K": 0.767, "300 K": 0.837, "400 K": 0.927, "500 K": 0.978, "600 K": 1.01}}, "dielectric_response": {"method": "Perturbation theory in r²SCAN+rVV10 by our DFT code, on a shifted 2×2×2 mesh, with the ions' part from the harmonic modes at Γ. One soft mode can dominate that part in a cell.", "known_error": "These weren't themselves checked against measurements. In 356 oxide cells both constants were a median 2% above those of a method in VASP, whose static constant erred by about 25% against measured oxides. That one was 1.6 to 1.8 times too high for five of nine films with much La or Zr, and only 0.4 to 0.6 of the four highest measured constants, those of Nb₂O₅, SrTa₂O₆, LaLuO₃ and a bismuth borate.", "electronic_dielectric_constant": 4.03, "static_dielectric_constant": 16.2, "mean_born_charges_e": {"Al": 2.94, "Hf": 4.91, "O": -2.34}}, "run_times": ["r²SCAN+rVV10 relaxation, perturbation theory with a field and Allen–Feldman sums in our DFT code (97 atoms): 757 s on 16 vCPUs (AMD EPYC)."]}